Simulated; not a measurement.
{"formula": "CeAg3Cl7", "space_group": "Cm", "property": "electric field gradients and quadrupole couplings", "method": {"name": "r²SCAN+rVV10", "program": "dft", "known_error": "In our tests on 74 crystals, 83 quadrupole couplings of various elements lay typically 10% from the measured ones, and within 25% four times in five, though small ones can be far off."}, "notes": ["The gradients are for atoms at rest. Vzz is the tensor's principal value of largest size. A coupling is the size of eQVzz/h, for the isotope's tabulated quadrupole moment Q (Stone, IAEA, INDC(NDS)-0833, 2021). A site's number counts its element's sites in the structure's order.", "Spin–orbit coupling is left out, which can move the gradients at and beside Ce. In our tests it moved some heavy elements' by next to nothing, and Bi's in Bi₂Se₃ by over half.", "The remaining notes are on the crystal's structure and ground state.", "r²SCAN+rVV10 puts Cu's and Ag's filled d levels too high, so such a compound's gap is typically 1 to 2 eV too narrow, and can close."], "caution": "Some of these results are doubtful; see the notes after them.", "values": {"sites": {"Ag1": {"Vzz_1e21_V_per_m2": -2.76, "asymmetry": 0.95}, "Ag2": {"Vzz_1e21_V_per_m2": 2.86, "asymmetry": 0.91}, "Ce": {"Vzz_1e21_V_per_m2": null}, "Cl1": {"Vzz_1e21_V_per_m2": 7.55, "asymmetry": 0.17, "Vzz_axis": "at 38° to its shortest bond (to Ag)", "isotope": "35Cl", "quadrupole_coupling_size_MHz": 14.9, "highest_NQR_line_MHz": 7.49}, "Cl2": {"Vzz_1e21_V_per_m2": 9.24, "asymmetry": 0.34, "Vzz_axis": "towards a neighbouring Ce", "isotope": "35Cl", "quadrupole_coupling_size_MHz": 18.3, "highest_NQR_line_MHz": 9.3}, "Cl3": {"Vzz_1e21_V_per_m2": -1.98, "asymmetry": 0.14, "Vzz_axis": "at 33° to its shortest bond (to Ag)", "isotope": "35Cl", "quadrupole_coupling_size_MHz": 3.91, "highest_NQR_line_MHz": 1.96}, "Cl4": {"Vzz_1e21_V_per_m2": -3.66, "asymmetry": 0.68, "Vzz_axis": "at 78° to its shortest bond (to Ce)", "isotope": "35Cl", "quadrupole_coupling_size_MHz": 7.23, "highest_NQR_line_MHz": 3.88}, "Cl5": {"Vzz_1e21_V_per_m2": 7.05, "asymmetry": 0.99, "isotope": "35Cl", "quadrupole_coupling_size_MHz": 13.9, "highest_NQR_line_MHz": 8.03}}}, "structure": {"cell": {"a": 12.904, "b": 7.738, "c": 9.322, "beta": 141.87}, "sites": [["Ag", "2a", 0, 0, 0], ["Ag", "4b", 0.0686, 0.3095, 0.7034], ["Ce", "2a", 0.6164, 0, 0.2247], ["Cl", "2a", 0.4448, 0, 0.7817], ["Cl", "2a", 0.6349, 0, 0.5359], ["Cl", "2a", 0.9712, 0, 0.688], ["Cl", "4b", 0.2592, 0.2303, 0.2512], ["Cl", "4b", 0.3879, 0.2447, 1.0427]], "relaxed_in": "r²SCAN+rVV10", "starting_structure": "a calculated one from the Alexandria database"}, "ground_state": {"method": "r²SCAN+rVV10", "program": "dft", "energy_above_hull_meV_per_atom": 61, "magnetic_order": "none"}, "notes_on_the_results": {"notes": ["In 10²¹ V/m², Vzz comes out as +4.67 (asymmetry 0.53) at Ce. That isn't given as a value, since the f shell may be partly filled, and this calculation can't be relied on for which of its orbitals are filled.", "By Löwdin's projections, Cl1's p orbital along the axis of Vzz holds 1.75 electrons, and the two across it 1.86 each on average; Cl2's p orbital along the axis of Vzz holds 1.72 electrons, and the two across it 1.87 each on average; Cl5's p orbital along the axis of Vzz holds 1.73 electrons, and the two across it 1.86 each on average. These counts move charge from anions to cations, so they compare only between sites with like neighbours, and to about 0.03 electron. In our tests an imbalance of under 0.2 electron followed the gradient poorly.", "Where the asymmetry is near 1, Vzz's sign and axis say little.", "The remaining notes are on the crystal's structure and ground state.", "The crystal's relaxation moved far from the starting structure."]}, "run_times": {"this_property": ["r²SCAN+rVV10 single point with electric field gradients (11 atoms, 144 k-points): 17 s on 16 vCPUs (AMD EPYC).", "r²SCAN+rVV10 single point (11 atoms, 144 k-points): 31 s on 16 vCPUs (Intel Xeon).", "Together these used 13 vCPU-minutes."]}}